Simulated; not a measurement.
{"material": "amorphous In₇₂Si₁₉Zn₉ oxide", "family": "amorphous oxide semiconductors", "design": {"base": "In", "second": "Si", "second_percent": 19, "third": "Zn", "third_percent": 9, "fourth": null, "fourth_percent": 0}, "nominal_atomic_percent": {"In": 28.24, "O": 60.78, "Si": 7.45, "Zn": 3.53}, "method": "One cell of this glass, which learned potentials quenched from the melt and DFT then relaxed. One cell's values scatter about the glass's. Springs kept the hot anions from pairing. So fast a quench leaves more disorder than a real glass has, and the composition may really crystallise or unmix. VASP then calculated the cells in r²SCAN+rVV10 at one k-point, without spin. A cell counts as relaxed if no force is over 0.15 eV/Å. A learned potential proposes how the ions follow a strain or a field, and directions in which it slides are pinned. That can leave one cell's modulus a fifth too high. The moduli are Voigt's averages, an upper bound. Neighbours are counted within 1.32 times the cation's usual distance to its three nearest anions, and their means are over the cations. The mean bond length averages each kind of bond's median. The formation energy is from the elements' crystals and molecules, whose runs had their own cutoff and k-meshes, with no correction. The electrons' responses are plain r²SCAN's. The spectrum is of independent electrons on a finer mesh, with the empty bands raised by HSE06's shift. Tauc's line is fitted where α is 30,000 to 200,000 per cm, and no gap is given where it ends well below the cells' lowest transitions. The index is at 633 nm, from ε∞ in a finite field, with that spectrum's dispersion.", "check_against_measurements": {"summary": "Against measurements on dense films and bulk glasses of oxides and oxynitrides, this method's mean error, and its root-mean-square error in a change, were: density 1% low and 5% (45 cases); Young's modulus 18% low and 21% (29 cases); index 1% high and 3% (34 cases); dielectric constant κ 3% low and 37% (76 cases); Tauc gap 13% low and 23% (31 cases, and 1 with no value). Over amorphous materials of all sorts, they were 1% high and 2% for 50 bond lengths, and 1% high and 13% for 53 coordination numbers. No formation energy or thermal conductivity was compared.", "properties": {"density": {"bar": "met", "least_change_taken_as_resolved": "12%"}, "Young's modulus": {"bar": "missed, with an error in a change of 21% (23% among films), against a bar of 11% and 64% for predicting no change", "least_change_taken_as_resolved": "26%"}, "refractive index": {"bar": "missed, with an error in a change of 4.1% among films, against a bar of 3.5% and 19% for predicting no change", "least_change_taken_as_resolved": "7%"}, "dielectric constant κ": {"bar": "missed, with an error in a change of 37% (45% among films), against a bar of 15% and 90% for predicting no change", "least_change_taken_as_resolved": "57%"}, "mean bond length": {"bar": "missed, with an error in a change of 2.7% among films, against a bar of 2% and 22% for predicting no change", "least_change_taken_as_resolved": "4%"}, "mean coordination number": {"bar": "missed, with an error in a change of 13% (15% among films), against a bar of 10% and 69% for predicting no change", "least_change_taken_as_resolved": "17%"}}}, "atoms_in_the_cell": {"In": 28, "O": 60, "Si": 7, "Zn": 4}, "density_g_per_cm3": 5.888, "youngs_modulus_gpa": 87.075, "mean_coordination": 5.103, "mean_bond_length_angstrom": 2.062, "formation_energy_ev_per_atom": -1.993, "bulk_modulus_gpa": 83.7, "shear_modulus_gpa": 32.819, "failures": [], "structure_from_the_learned_potential": {"cubic_cell_side_angstrom": 10.967, "positions_angstrom": {"In": [[0.098, 4.562, 7.279], [3.298, 0.836, 4.615], [7.248, 8.644, 2.856], [10.31, 0.582, 8.184], [4.909, 3.503, 5.85], [0.681, 3.378, 10.502], [3.484, 4.02, 9.205], [5.619, 0.801, 2.011], [5.832, 6.591, 0.463], [0.928, 0.769, 1.891], [8.23, 3.41, 6.838], [9.32, 6.176, 9.831], [8.971, 6.236, 4.557], [6.962, 3.494, 3.008], [10.431, 4.282, 2.397], [6.006, 5.609, 8.328], [3.988, 4.431, 1.951], [1.364, 9.902, 10.123], [10.126, 1.685, 5.076], [6.59, 0.591, 5.29], [6.426, 9.649, 10.662], [3.685, 8.802, 1.976], [5.881, 1.354, 8.763], [0.63, 7.077, 0.96], [3.31, 9.011, 5.787], [0.261, 8.065, 7.186], [3.618, 7.82, 9.325], [1.523, 6.771, 4.104]], "O": [[1.361, 8.378, 5.475], [6.064, 4.73, 1.391], [5.451, 7.702, 7.91], [2.538, 0.007, 0.76], [10.591, 0.524, 3.488], [2.299, 4.647, 3.193], [10.734, 5.236, 0.349], [1.854, 7.909, 10.472], [10.879, 9.552, 8.552], [2.771, 0.147, 6.53], [8.042, 2.169, 5.122], [10.652, 6.44, 8.265], [1.361, 0.798, 8.825], [3.731, 1.542, 8.843], [5.622, 1.744, 6.707], [5.264, 4.32, 3.953], [1.871, 7.848, 2.373], [4.766, 2.544, 1.372], [8.607, 4.601, 3.223], [4.413, 5.896, 9.846], [5.628, 0.644, 10.818], [10.697, 6.268, 3.161], [5.541, 3.505, 9.209], [6.068, 10.176, 8.592], [9.448, 4.937, 6.053], [9.627, 8.121, 5.525], [2.751, 3.484, 0.148], [4.66, 8.504, 0.021], [3.731, 6.8, 5.196], [10.843, 10.329, 0.573], [1.475, 3.997, 8.698], [4.468, 6.692, 2.239], [9.196, 4.164, 8.858], [3.245, 9.878, 3.866], [0.126, 2.633, 1.381], [2.271, 1.921, 3.133], [7.683, 8.956, 6.976], [5.19, 1.39, 4.028], [5.581, 9.768, 2.31], [3.927, 4.952, 7.19], [7.212, 8.02, 0.89], [7.85, 10.025, 4.542], [1.574, 5.509, 5.938], [0.329, 3.353, 4.278], [5.315, 9.678, 6.09], [8.43, 10.155, 10.405], [2.88, 2.936, 5.327], [2.647, 7.326, 7.53], [7.946, 1.924, 8.489], [8.938, 9.59, 2.044], [7.481, 1.57, 2.452], [7.091, 7.074, 4.148], [7.284, 6.208, 9.804], [3.108, 9.87, 8.76], [10.166, 1.925, 9.838], [9.88, 7.913, 0.117], [9.565, 10.761, 6.31], [6.57, 4.631, 6.609], [10.35, 2.421, 6.972], [8.05, 3.047, 0.064]], "Si": [[2.985, 6.102, 6.512], [8.734, 9.436, 5.826], [8.782, 2.766, 9.663], [1.931, 3.276, 4.029], [2.781, 0.386, 8.155], [9.432, 9.46, 0.476], [6.118, 9.088, 7.394]], "Zn": [[3.589, 1.515, 0.058], [6.189, 3.325, 0.063], [5.323, 6.311, 3.993], [8.887, 0.41, 2.698]]}}, "structure_relaxed_by_dft": {"cubic_cell_side_angstrom": 10.932, "positions_angstrom": {"In": [[0.104, 4.525, 7.256], [3.305, 0.898, 4.609], [7.233, 8.617, 2.832], [10.2, 0.527, 8.266], [4.923, 3.511, 5.772], [0.701, 3.332, 10.495], [3.48, 3.984, 9.13], [5.609, 0.772, 2.011], [5.792, 6.628, 0.417], [0.975, 0.726, 1.95], [8.207, 3.351, 6.841], [9.278, 6.151, 9.813], [8.885, 6.161, 4.566], [6.875, 3.49, 2.852], [10.366, 4.228, 2.406], [5.988, 5.603, 8.247], [3.943, 4.457, 1.906], [1.39, 9.858, 10.118], [10.178, 1.611, 5.149], [6.596, 0.578, 5.258], [6.453, 9.639, 10.578], [3.614, 8.829, 1.895], [5.842, 1.346, 8.703], [0.625, 7.025, 0.998], [3.286, 9.033, 5.697], [0.281, 8.024, 7.199], [3.599, 7.788, 9.272], [1.446, 6.793, 4.107]], "O": [[1.339, 8.402, 5.475], [6.028, 4.782, 1.316], [5.378, 7.673, 7.816], [2.606, 10.893, 0.812], [10.632, 0.443, 3.557], [2.254, 4.681, 3.162], [10.696, 5.187, 0.361], [1.917, 7.888, 10.538], [10.861, 9.483, 8.592], [2.728, 0.185, 6.502], [8.104, 2.057, 5.182], [10.598, 6.393, 8.243], [1.328, 0.799, 8.845], [3.699, 1.567, 8.803], [5.619, 1.757, 6.664], [5.218, 4.343, 3.881], [1.811, 7.893, 2.406], [4.832, 2.571, 1.415], [8.534, 4.537, 3.223], [4.394, 5.864, 9.784], [5.604, 0.649, 10.764], [10.614, 6.228, 3.147], [5.544, 3.5, 9.116], [6.068, 10.143, 8.518], [9.419, 4.866, 6.037], [9.608, 8.024, 5.508], [2.788, 3.447, 0.144], [4.674, 8.518, 10.894], [3.705, 6.832, 5.191], [10.848, 10.309, 0.598], [1.471, 3.995, 8.693], [4.401, 6.715, 2.183], [9.099, 4.145, 8.864], [3.192, 9.933, 3.803], [0.153, 2.585, 1.414], [2.308, 1.972, 3.093], [7.643, 8.858, 6.919], [5.197, 1.426, 4.021], [5.538, 9.712, 2.322], [3.926, 4.942, 7.134], [7.218, 8.018, 0.855], [7.867, 9.969, 4.519], [1.555, 5.492, 5.894], [0.321, 3.314, 4.284], [5.298, 9.673, 6.02], [8.469, 10.141, 10.309], [2.873, 2.973, 5.31], [2.562, 7.255, 7.547], [7.921, 1.869, 8.522], [8.896, 9.599, 2.013], [7.463, 1.526, 2.507], [7.04, 7.051, 4.127], [7.246, 6.274, 9.71], [3.092, 9.848, 8.71], [10.121, 1.928, 9.871], [9.876, 7.89, 0.12], [9.571, 10.646, 6.354], [6.581, 4.616, 6.542], [10.352, 2.374, 7.031], [7.997, 3.04, 0.135]], "Si": [[2.961, 6.092, 6.485], [8.73, 9.353, 5.808], [8.73, 2.752, 9.692], [1.921, 3.307, 4.006], [2.737, 0.407, 8.128], [9.434, 9.445, 0.466], [6.084, 9.047, 7.322]], "Zn": [[3.618, 1.508, 0.087], [6.138, 3.363, 0.002], [5.253, 6.333, 3.944], [8.906, 0.413, 2.787]]}}, "run_times": ["melt and quench on the learned potential PET-MAD-S 1.6 (with VASP's single points, to correct its pressure), 6 runs (97 to 100 atoms): 2,476 to 4,599 s each on 16 vCPUs (AMD EPYC).", "r²SCAN+rVV10 relaxation in VASP, 6 runs (97 to 100 atoms): 1,089 to 4,959 s each on 16 vCPUs (AMD EPYC, Intel Xeon).", "r²SCAN response to a field in VASP, 4 runs (99 to 100 atoms): 1,124 to 1,550 s each on 16 vCPUs (Intel Xeon).", "r²SCAN+rVV10 force constants in VASP, 4 runs (99 to 100 atoms): 1,255 to 3,566 s each on 16 vCPUs (AMD EPYC).", "r²SCAN+rVV10 elastic constants in VASP, 6 runs (97 to 100 atoms): 1,777 to 4,433 s each on 16 vCPUs (AMD EPYC, Intel Xeon).", "HSE06 levels in VASP, 4 runs (99 to 100 atoms): 203 to 289 s each on 16 vCPUs (AMD EPYC, Intel Xeon).", "r²SCAN optical spectrum in VASP, 4 runs (99 to 100 atoms): 993 to 2,116 s each on 16 vCPUs (AMD EPYC, Intel Xeon)."]}